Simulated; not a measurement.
{"formula": "CuMgInTe3", "space_group": "Cm", "property": "self-trapping of a carrier as a small polaron", "of": {"carrier": "electron"}, "method": {"name": "r²SCAN+rVV10 supercell at one k-point, searched from several distortions in PBEsol, with the carrier's self-interaction avoided by taking its energy from an orbital of the distorted, neutral cell and its forces from a run with a twentieth of it, and corrected for the cell's size", "program": "VASP 6.6.1, with our DFT code for the permittivities, and pydefect 0.10.1 for the correction", "known_error": "In 34 cases in oxides and halides, of which only three were free holes, it agreed with measurement on whether a carrier traps itself."}, "notes": ["A starting distortion around a single atom was calculated for In, and for no other element.", "The values leave out spin–orbit coupling.", "The remaining notes are on the crystal's structure and ground state.", "r²SCAN+rVV10 puts Cu's and Ag's filled d levels too high, so such a compound's gap is typically 0.6 to 1.1 eV too narrow, and can close.", "With spin–orbit coupling a gap in r²SCAN+rVV10 is usually too narrow, so it needn't be nearer the real one than the gap without."], "values": {"trapping_energy_eV": 0.0}, "structure": {"cell": {"a": 14.748, "b": 4.443, "c": 6.277, "beta": 115.18}, "sites": [["Cu", "2a", 0, 0, 0], ["Mg", "2a", 0.3384, 0, 0.3245], ["In", "2a", 0.6631, 0, 0.6373], ["Te", "2a", 0.1572, 0, 0.9131], ["Te", "2a", 0.4985, 0, 0.2042], ["Te", "2a", 0.8448, 0, 0.5957]], "relaxed_in": "r²SCAN+rVV10", "starting_structure": "a calculated one, made by putting other elements into a structure from the Materials Project or the Crystallography Open Database and relaxing it with the learned potential PET-OMat"}, "ground_state": {"method": "r²SCAN+rVV10", "program": "our DFT code", "energy_above_hull_meV_per_atom": 27, "magnetic_order": "none"}, "notes_on_the_results": {"notes": ["The supercell has 48 atoms, and its images lie 10.9 Å apart. In that cell, at one mean-value k-point, away from Γ, VASP relaxed one starting distortion with PBEsol, and then with r²SCAN+rVV10 the lowest that stayed localised. In r²SCAN+rVV10, at that k-point, the undistorted cell's lowest empty orbital is 53% on Te, 38% on In and 7% on Cu, counting only what lies within spheres about the atoms, which would miss much of it if it is s-like. The electron's level is the energy of the lowest empty orbital of the distorted, neutral cell.", "A localised electron is only metastable, and costs 0.55 eV more than a free one at the conduction-band bottom. So the trapping energy is given as 0. Its level lies 0.20 eV above that edge, and the distortion costs 0.35 eV.", "32% of its orbital is on one In, with 47% in all on four Te nearby. The In's 4 bonds to Te, of 2.77 to 2.85 Å, lengthen by between 0.13 and 0.16 Å.", "These energies already include pydefect's correction for the cell's small size, mostly for the ions' polarisation beyond it. It lowers the electron's energy by 0.04 eV and deepens its level by 0.08 eV, but those parts depend on the supercell, and only the totals belong to the crystal. The correction uses a high-frequency permittivity of 8.3 to 8.6 by axis, and a static permittivity of 10.5 to 11.0 by axis."]}, "run_times": {"this_property": ["Our DFT code, r²SCAN single point, 2 runs (6 atoms): 12 s (48 k-points) and 22 s (192 k-points) on 4 vCPUs (AMD EPYC).", "Our DFT code, r²SCAN single point with band energies, 2 runs (6 atoms, 135 k-points): 18 s (bands at 22 k-points) and 35 s (bands at 164 k-points) on 4 vCPUs (AMD EPYC).", "Our DFT code, r²SCAN DFPT Γ-point phonons, permittivity and Born charges with their ground state (6 atoms, 135 k-points, further k-points of its own for the field's response): 4.6 min on 4 vCPUs (Intel Xeon 6975P-C).", "pydefect, finite-size charge corrections, 2 runs: 2 to 5 s each on 4 vCPUs (AMD EPYC)."]}}